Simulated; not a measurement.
{"material": "amorphous SiO₂/largely crystalline HfO₂ with an oxide layer of 75% Yb and 25% Sr", "family": "dipole layers between amorphous silica and largely crystalline hafnia", "design": {"dopant": "Yb", "codopant": "Sr", "share": 25}, "added_cations_1e14_per_cm2": {"Sr": 1.81, "Yb": 5.44}, "method": "Learned potentials made this structure. NEP89 quenched the two films, and PET-MAD relaxed them, and then, with every mass set to 25 u, melted the middle of the stack at 5000 K, held it at 3200 K for 4.5 ps, cooled it to 1400 K in 9 ps and then to 100 K, and relaxed it. r²SCAN in VASP at 420 eV (PAW, Γ point, dipole correction) then relaxed it for up to 12 steps, towards 0.12 eV/Å. Atoms tagged 0 stayed where the potentials put them, and those tagged 2 moved as one body. A threshold shift is the vacuum step of a blank, which is the same stack with a layer of HfO₂, less this stack's. The learned potential is poor for open 4f shells, so it melted Lu in place of Yb, and only the DFT relaxation tells the two apart. There Yb is trivalent, with its 4f electrons held in the core, so their levels are left out of the gap. Our DFT code has no PAW file of Eu, Gd or Yb with 4f in the core, so VASP calculated these cells. The undoped ones are our DFT code's.", "check_against_measurements": "This method missed its check: for six elements, differences between mean shifts were 0.32 V off, where 0.25 was allowed and predicting no change gives 0.44. That supports a large change's direction, and not its size. The other quantities are unchecked. Measured with Sr alone, in other stacks: the most negative of five caps of unknown dose (Kirsch et al., Applied Physics Letters, 2008), whose shifts were 0.25 to 0.6 V in size (Sivasubramani et al., VLSI Symposium 2007). No measured shift was compared for Yb.", "limits": "There is no silicon channel, gate metal or fixed charge, and the layer was put at the interface by hand. The potentials have no explicit long-range electrostatics. PET-MAD's energies favour large dipoles more than r²SCAN's do, so it probably exaggerates differences between layers. The slab's free faces can set its gap. The melt's height is fixed by an assumed volume for each oxide, which the added thickness mostly repeats.", "note": "This is one small glass. Its step scatters from glass to glass by 0.6 to 1.2 V, depending on the layer, so only the mean of many is a prediction. A state's shares are of its weight inside VASP's PAW spheres, and another division would give other shares.", "zero_of_the_shifts": "The blank only adds HfO₂ to HfO₂, which should shift nothing, yet its vacuum step lies 0.26 ± 0.05 V from that of the stack with no layer, for an unknown cause. So the zero of these shifts is unsure by about that much, and those from the blank were mostly more negative than the measured ones.", "threshold_shift_of_all_cells_V": {"mean": -0.468, "standard_error": 0.078, "cells": 127, "mean_from_the_stack_with_no_layer": -0.205}, "r2SCAN": {"vacuum_step_hafnia_less_silica_eV": -0.165, "slab_gap_eV": 3.375, "highest_filled_state_shares": {"O": 0.94, "Si": 0.0, "Hf": 0.06, "Yb": 0.0, "Sr": 0.0}, "lowest_empty_state_shares": {"O": 0.62, "Si": 0.36, "Hf": 0.01, "Yb": 0.02, "Sr": 0.0}, "threshold_shift_V": -0.842, "largest_force_left_eV_per_angstrom": 0.131, "dopants": {"Sr": {"effective_coordination_number": 4.49, "oxygen_bond_angstrom": 2.507, "share_of_its_oxygens_on_Si": 0.22, "share_of_its_oxygens_on_Hf": 0.56}, "Yb": {"effective_coordination_number": 5.11, "oxygen_bond_angstrom": 2.191, "share_of_its_oxygens_on_Si": 0.36, "share_of_its_oxygens_on_Hf": 0.64}}, "Si_O_Si_bridges": 41, "oxygens_on_one_Si": 13, "O_O_bonds": 0}, "structure_from_the_learned_potentials": {"cell_angstrom": [10.5, 10.5, 29.0], "elements": "O Si O Si O O O O O O Si O Si O O O O Si O Si O O O Si O O Si O O O O Si Si Si O O Si O Si O O O O O O O Si Si Si O Si O Si Si O Si O O O O Si O Si Si O O O O O O Si O O Hf O O Hf Hf Hf Hf O Hf O O Hf O Hf Hf Hf Hf O Hf O O O Hf O O Hf Hf O O O O O O O O O O O Hf Hf O O O O O Hf O Hf Hf O Hf Hf O O O Hf O O O O O O O Hf O O O O O O O Yb O Sr O O O O O O Sr O Yb Yb Yb O O Yb O Yb", "tags": "0111001110100100101001000110011000001110001100011101000001111011111110112112122221121222211112211221122221221212112122212112111222211211111212111111111111111111111", "positions_angstrom": [[3.092, 1.121, 7.502], [9.033, 8.958, 11.234], [5.391, 5.852, 9.576], [6.066, 9.414, 10.786], [2.183, 6.984, 5.711], [3.866, 6.94, 7.752], [1.328, 2.353, 9.219], [9.479, 8.372, 9.716], [0.705, 1.954, 11.847], [9.058, 6.115, 8.42], [3.603, 0.781, 10.86], [5.565, 9.463, 7.344], [1.804, 0.98, 8.468], [0.572, 6.655, 10.586], [3.583, 2.873, 5.688], [0.832, 9.074, 6.35], [9.293, 2.406, 10.25], [8.568, 6.41, 6.91], [2.531, 0.214, 9.7], [7.041, 9.083, 7.906], [3.903, 4.361, 7.985], [7.237, 6.372, 11.369], [1.005, 6.893, 8.023], [4.42, 4.039, 6.471], [9.868, 6.897, 6.021], [5.221, 8.484, 11.746], [5.755, 1.58, 15.074], [9.535, 0.22, 5.342], [8.294, 2.97, 7.971], [0.463, 4.279, 10.558], [5.135, 0.254, 10.501], [8.001, 0.454, 5.874], [0.483, 0.132, 6.076], [3.167, 1.306, 5.897], [6.786, 10.088, 5.136], [8.024, 4.979, 6.287], [2.4, 0.468, 13.615], [5.247, 4.745, 12.042], [7.978, 6.687, 12.814], [7.524, 7.674, 7.152], [7.779, 2.079, 5.696], [0.487, 0.898, 7.523], [6.671, 8.776, 9.412], [8.607, 5.268, 13.311], [7.997, 10.326, 7.404], [5.934, 3.531, 6.678], [3.774, 6.914, 6.107], [8.216, 3.249, 9.513], [0.426, 2.693, 10.473], [2.938, 0.08, 12.142], [7.532, 3.424, 6.62], [2.701, 2.074, 14.001], [3.947, 5.738, 8.858], [5.308, 9.598, 5.747], [4.627, 8.132, 5.396], [0.841, 7.464, 6.499], [4.285, 0.281, 5.33], [8.922, 1.553, 13.143], [7.573, 9.69, 11.436], [10.071, 10.142, 11.565], [10.256, 0.849, 12.638], [4.343, 5.45, 5.643], [10.283, 7.02, 9.206], [6.156, 5.314, 10.873], [7.105, 4.006, 10.271], [3.225, 9.901, 14.447], [3.685, 2.36, 11.264], [2.826, 5.619, 9.976], [4.441, 1.706, 16.08], [1.712, 0.873, 5.265], [1.574, 5.406, 10.955], [2.833, 10.186, 18.247], [3.773, 3.101, 21.857], [9.113, 10.284, 19.643], [2.768, 6.396, 18.319], [8.974, 8.347, 23.811], [1.396, 1.248, 18.62], [10.271, 3.096, 23.44], [2.359, 8.349, 22.339], [5.023, 3.097, 23.441], [6.494, 10.097, 22.049], [6.595, 4.762, 18.565], [0.329, 9.822, 18.615], [9.023, 6.596, 21.854], [1.635, 8.291, 18.34], [8.973, 1.349, 23.811], [10.27, 6.596, 23.439], [10.272, 10.096, 23.44], [7.608, 1.347, 22.336], [1.352, 4.824, 18.558], [10.393, 1.366, 20.023], [4.076, 3.052, 19.761], [2.651, 8.316, 20.145], [9.023, 10.096, 21.854], [3.725, 8.35, 23.815], [3.897, 3.563, 12.948], [8.426, 0.315, 17.817], [3.724, 4.853, 23.815], [2.358, 4.85, 22.34], [4.166, 6.557, 19.773], [8.345, 8.386, 19.97], [0.915, 4.847, 23.862], [3.724, 1.35, 23.814], [8.974, 4.848, 23.812], [1.246, 6.599, 22.051], [5.386, 3.219, 18.162], [9.024, 3.097, 21.853], [6.167, 8.346, 23.859], [8.046, 3.192, 18.132], [6.496, 3.096, 22.051], [5.219, 4.843, 20.113], [5.022, 10.096, 23.44], [2.723, 2.903, 16.041], [0.25, 6.812, 18.505], [6.166, 1.346, 23.862], [7.99, 6.208, 18.075], [1.245, 3.097, 22.052], [1.245, 10.099, 22.051], [7.609, 4.847, 22.336], [7.838, 1.377, 20.187], [2.358, 1.348, 22.34], [9.115, 6.48, 19.668], [0.145, 3.037, 18.216], [7.608, 8.347, 22.336], [4.26, 10.012, 19.726], [2.613, 4.722, 20.189], [5.252, 6.128, 17.835], [3.773, 10.098, 21.856], [5.022, 6.596, 23.44], [6.494, 6.596, 22.049], [3.774, 6.6, 21.855], [7.848, 4.809, 20.235], [2.629, 1.412, 20.223], [0.916, 8.347, 23.863], [3.654, 4.411, 14.842], [10.359, 4.814, 19.969], [9.254, 3.09, 19.781], [5.155, 1.317, 19.951], [9.597, 3.495, 15.152], [0.916, 1.346, 23.864], [2.353, 8.135, 16.523], [6.166, 4.846, 23.862], [4.884, 7.95, 15.743], [1.276, 1.53, 16.513], [5.427, 8.715, 13.819], [1.71, 4.738, 16.479], [0.397, 5.25, 14.356], [7.163, 2.13, 15.737], [0.776, 0.3, 13.78], [5.894, 10.495, 14.821], [9.154, 7.746, 12.326], [7.058, 7.393, 13.905], [5.608, 2.562, 13.752], [6.752, 8.175, 17.468], [2.733, 3.006, 18.172], [6.565, 1.43, 18.267], [9.404, 2.11, 16.628], [3.911, 9.813, 16.377], [2.114, 5.026, 12.428], [5.431, 10.128, 17.96], [3.652, 6.315, 16.332], [5.239, 8.225, 19.764], [7.967, 3.224, 13.915]]}, "structure_after_r2SCAN": {"cell_angstrom": [10.5, 10.5, 29.0], "elements": "O Si O Si O O O O O O Si O Si O O O O Si O Si O O O Si O O Si O O O O Si Si Si O O Si O Si O O O O O O O Si Si Si O Si O Si Si O Si O O O O Si O Si Si O O O O O O Si O O Hf O O Hf Hf Hf Hf O Hf O O Hf O Hf Hf Hf Hf O Hf O O O Hf O O Hf Hf O O O O O O O O O O O Hf Hf O O O O O Hf O Hf Hf O Hf Hf O O O Hf O O O O O O O Hf O O O O O O O Yb O Sr O O O O O O Sr O Yb Yb Yb O O Yb O Yb", "tags": "0111001110100100101001000110011000001110001100011101000001111011111110112112122221121222211112211221122221221212112122212112111222211211111212111111111111111111111", "positions_angstrom": [[3.092, 1.121, 7.502], [9.071, 8.851, 11.257], [5.393, 5.805, 9.598], [6.099, 9.296, 10.802], [2.183, 6.984, 5.711], [3.866, 6.94, 7.752], [1.346, 2.347, 9.223], [9.5, 8.327, 9.72], [0.776, 1.816, 11.83], [9.058, 6.115, 8.42], [3.61, 0.649, 10.873], [5.565, 9.463, 7.344], [1.804, 0.98, 8.468], [0.586, 6.586, 10.581], [3.583, 2.873, 5.688], [0.832, 9.074, 6.35], [9.338, 2.389, 10.261], [8.568, 6.41, 6.91], [2.521, 0.173, 9.685], [7.041, 9.083, 7.906], [3.903, 4.361, 7.985], [7.348, 6.141, 11.35], [1.005, 6.893, 8.023], [4.42, 4.039, 6.471], [9.868, 6.897, 6.021], [5.292, 8.295, 11.723], [5.923, 1.332, 15.065], [9.535, 0.22, 5.342], [8.294, 2.97, 7.971], [0.539, 4.216, 10.67], [5.136, 0.106, 10.52], [8.001, 0.454, 5.874], [0.483, 0.132, 6.076], [3.167, 1.306, 5.897], [6.786, 10.088, 5.136], [8.024, 4.979, 6.287], [2.498, 0.268, 13.642], [5.277, 4.612, 12.051], [8.102, 6.475, 12.785], [7.524, 7.674, 7.152], [7.779, 2.079, 5.696], [0.487, 0.898, 7.523], [6.699, 8.731, 9.399], [8.782, 5.09, 13.307], [7.997, 10.326, 7.404], [5.934, 3.531, 6.678], [3.774, 6.914, 6.107], [8.215, 3.163, 9.525], [0.475, 2.648, 10.515], [2.959, -0.101, 12.136], [7.532, 3.424, 6.62], [2.851, 1.864, 14.026], [3.947, 5.738, 8.858], [5.308, 9.598, 5.747], [4.627, 8.132, 5.396], [0.841, 7.464, 6.499], [4.285, 0.281, 5.33], [9.019, 1.416, 13.148], [7.604, 9.574, 11.455], [10.132, 10.005, 11.597], [10.355, 0.715, 12.651], [4.343, 5.45, 5.643], [10.298, 6.974, 9.219], [6.166, 5.186, 10.865], [7.022, 3.846, 10.224], [3.315, 9.68, 14.461], [3.734, 2.215, 11.307], [2.832, 5.607, 9.979], [4.618, 1.446, 16.074], [1.712, 0.873, 5.265], [1.623, 5.382, 11.022], [3.083, 9.861, 18.277], [4.106, 2.768, 21.858], [9.402, 9.963, 19.654], [3.04, 6.084, 18.351], [9.307, 8.015, 23.813], [1.665, 0.919, 18.657], [10.603, 2.764, 23.441], [2.692, 8.016, 22.34], [5.355, 2.764, 23.442], [6.827, 9.764, 22.05], [6.875, 4.442, 18.582], [0.608, 9.488, 18.668], [9.356, 6.263, 21.855], [1.91, 7.961, 18.386], [9.306, 1.017, 23.812], [10.603, 6.263, 23.44], [10.605, 9.763, 23.442], [7.94, 1.014, 22.337], [1.632, 4.51, 18.608], [10.678, 1.044, 20.036], [4.366, 2.73, 19.77], [2.958, 7.99, 20.166], [9.355, 9.763, 21.855], [4.058, 8.017, 23.816], [4.064, 3.349, 13.007], [8.73, 0.034, 17.828], [4.057, 4.521, 23.817], [2.691, 4.517, 22.341], [4.456, 6.233, 19.786], [8.651, 8.062, 19.988], [1.248, 4.514, 23.863], [4.057, 1.017, 23.815], [9.307, 4.516, 23.813], [1.578, 6.266, 22.052], [5.672, 2.896, 18.191], [9.357, 2.764, 21.854], [6.5, 8.013, 23.861], [8.325, 2.88, 18.141], [6.829, 2.764, 22.052], [5.516, 4.532, 20.117], [5.355, 9.763, 23.442], [2.912, 2.63, 16.084], [0.532, 6.497, 18.552], [6.499, 1.014, 23.863], [8.266, 5.888, 18.093], [1.578, 2.764, 22.053], [1.578, 9.766, 22.053], [7.942, 4.514, 22.337], [8.137, 1.053, 20.193], [2.69, 1.016, 22.341], [9.396, 6.153, 19.683], [0.427, 2.715, 18.254], [7.94, 8.015, 22.338], [4.535, 9.695, 19.726], [2.919, 4.394, 20.203], [5.524, 5.789, 17.818], [4.106, 9.765, 21.857], [5.354, 6.263, 23.441], [6.827, 6.264, 22.05], [4.107, 6.267, 21.857], [8.146, 4.478, 20.239], [2.922, 1.094, 20.224], [1.249, 8.014, 23.865], [3.854, 4.172, 14.871], [10.642, 4.492, 19.979], [9.536, 2.767, 19.795], [5.435, 0.987, 19.948], [9.752, 3.272, 15.199], [1.249, 1.014, 23.865], [2.581, 7.824, 16.561], [6.499, 4.513, 23.863], [5.067, 7.7, 15.741], [1.518, 1.223, 16.543], [5.537, 8.46, 13.806], [1.931, 4.444, 16.529], [0.563, 5.086, 14.469], [7.327, 1.864, 15.74], [0.866, 0.17, 13.801], [6.024, 10.251, 14.764], [9.202, 7.611, 12.306], [7.15, 7.135, 13.878], [5.752, 2.347, 13.754], [6.972, 7.849, 17.469], [3.006, 2.699, 18.184], [6.842, 1.106, 18.28], [9.671, 1.837, 16.65], [4.09, 9.548, 16.378], [2.179, 5.029, 12.492], [5.665, 9.832, 17.931], [3.894, 6.026, 16.356], [5.517, 7.905, 19.728], [8.115, 3.069, 13.98]]}, "run_times": ["melt and quench of 2 cells with the learned potential PET-MAD, 64 runs (163 atoms): 2,283 to 5,986 s each on 4 vCPUs (AMD EPYC, Intel Xeon).", "r²SCAN relaxation in VASP, 127 runs (163 atoms): 1,312 to 5,011 s each on 16 vCPUs (AMD EPYC, Intel Xeon).", "HSE06 single point in VASP, 4 runs (163 atoms): 970 to 1,998 s each on 16 vCPUs (AMD EPYC)."]}